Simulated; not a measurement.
{"formula": "La2Pd2Ge", "space_group": "Immm", "property": "electric field gradients and quadrupole couplings", "method": {"name": "r²SCAN", "program": "our DFT code", "known_error": "In our tests on 74 crystals, 83 quadrupole couplings of various elements lay typically 10% from the measured ones, and within 25% four times in five, though small ones can be far off."}, "notes": ["The gradients are for atoms at rest. Vzz is the tensor's principal value of largest size. A coupling is the size of eQVzz/h, for the isotope's tabulated quadrupole moment Q (Stone, IAEA, INDC(NDS)-0833, 2021).", "The gradient at Pd is what is left of large parts that cancel. In our repeats of gradients over 0.3 × 10²¹ V/m² that passed our other checks, our DFT code's and VASP's sizes differed by over a quarter at 3 of 36 sites of Pd and 12 of 55 of Pt."], "caution": "Some of these results are doubtful; see the notes after them.", "values": {"sites": {"La": {"Vzz_1e21_V_per_m2": 7.01, "asymmetry": 0.87, "Vzz_axis": "along b", "isotope": "139La", "quadrupole_coupling_size_MHz": 34.9, "highest_NQR_line_MHz": 6.87}, "Pd": {"Vzz_1e21_V_per_m2": 20.9, "asymmetry": 0.06, "isotope": "105Pd", "quadrupole_coupling_size_MHz": 333, "highest_NQR_line_MHz": 99.8}, "Ge": {"Vzz_1e21_V_per_m2": -5.57, "asymmetry": 0.67, "isotope": "73Ge", "quadrupole_coupling_size_MHz": 26.4, "highest_NQR_line_MHz": 4.24}}}, "structure": {"cell": {"a": 4.64, "b": 5.752, "c": 8.519}, "sites": [["La", "4i", 0, 0, 0.2985], ["Pd", "4g", 0, 0.2617, 0], ["Ge", "2b", 0, 0.5, 0.5]], "relaxed_in": "r²SCAN", "starting_structure": "a guess, made by putting other elements into a known structure and scaling its cell"}, "ground_state": {"method": "r²SCAN", "program": "our DFT code", "energy_above_hull_meV_per_atom": 38, "magnetic_order": "none"}, "notes_on_the_results": {"notes": ["At Pd and Ge, a coarser mesh of k-points may change the gradient by up to a quarter, or by 0.04 × 10²¹ V/m² where it is small.", "Where the asymmetry is near 1, Vzz's sign and axis say little."]}, "run_times": {"this_property": ["Our DFT code, r²SCAN single point with electric field gradients (5 atoms, 3,456 k-points): 17 s on 16 vCPUs (AMD EPYC).", "Our DFT code, r²SCAN single point with electric field gradients (5 atoms, 1,728 k-points): 49 s on 4 vCPUs (Intel Xeon).", "Together these used 7.8 vCPU-minutes."]}}